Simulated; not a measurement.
{"formula": "CeIn2PuSe4", "space_group": "P2/m", "property": "Bader charges", "method": {"name": "r²SCAN+rVV10, with Bader's analysis of the density", "program": "our DFT code", "known_error": "In our tests on over 100 crystals, our DFT code's and VASP's mean charges of an element differed by 0.01 e in the median, and by about 0.3 e at most, in perchlorates, where our DFT code's match a calculation with all the electrons."}, "notes": ["A Bader charge is not an oxidation state: in a salt it's usually smaller, and in an alloy it also counts how the atoms share the space.", "Our own script averages the atoms' charges, and gives any maximum of the density on a bond between two like atoms of a non-metal or metalloid to those atoms.", "The values leave out spin–orbit coupling.", "The remaining notes are on the crystal's structure and ground state.", "r²SCAN leaves the 4f electron of trivalent Ce at the Fermi level, which can make an insulator a metal. A partly filled 4f shell has several states in r²SCAN, and a calculation can end in one that is up to 0.1 eV per atom above the lowest.", "A partly filled 5f shell has several states in r²SCAN, and a calculation can end in one that is up to 0.1 eV per atom above the lowest, with another gap and another ranking of the magnetic orders.", "r²SCAN puts the filled 5f levels of plutonium too high and the empty ones too low, so the real gap may be much wider than r²SCAN's. Spin–orbit coupling, which is left out, splits the 5f bands of plutonium, and may change the band gap markedly.", "r²SCAN+rVV10 can choose the wrong magnetic order, or give one to a crystal that really has none."], "caution": "Some of these results are doubtful; see the notes after them.", "values": {"mean_charges_e": null}, "structure": {"cell": {"a": 7.362, "b": 4.278, "c": 7.999, "beta": 108.03}, "sites": [["Ce", "1a", 0, 0, 0], ["In", "1f", 0, 0.5, 0.5], ["In", "1g", 0.5, 0, 0.5], ["Pu", "1e", 0.5, 0.5, 0], ["Se", "2m", 0.2668, 0, 0.7866], ["Se", "2n", 0.2428, 0.5, 0.216]], "relaxed_in": "r²SCAN+rVV10", "starting_structure": "a calculated one from the Alexandria database"}, "ground_state": {"method": "r²SCAN+rVV10", "program": "our DFT code", "energy_above_hull_meV_per_atom": 86, "magnetic_order": "antiferromagnetic"}, "notes_on_the_results": {"notes": ["A run for this analysis departs from the ground state's: a moment differs by 2.03 μB. So one of the two isn't converged, or they are in different states. For that reason its figures, which follow, don't count as the crystal's values.", "Bader charges, in e, as each element's mean: Ce +1.77, In +0.63, Pu +1.70 and Se −1.18.", "The atoms' regions have mean volumes, in Å³, of: Ce 21.3, In 29.8, Pu 21.9 and Se 34.2.", "The remaining notes are on the crystal's structure and ground state.", "The ground state's moments on plutonium are the spins alone, without the orbital moments that spin–orbit coupling brings. The real moments on plutonium, and their order, may be quite different, or they may vanish.", "A further run with spin–orbit coupling ended with markedly other moments than the ground state's, which may or may not be the coupling's doing."]}, "run_times": {"this_property": ["Our DFT code, r²SCAN+rVV10 single point with Bader charges (16 atoms, 84 k-points, spin-polarised): 22 min on 16 vCPUs (Intel Xeon)."]}}